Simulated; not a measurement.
{"formula": "NaInTe", "space_group": "Cmcm", "property": "band gap", "method": {"name": "HSE06, without phonons or spin–orbit coupling, but for the values that name the coupling", "program": "dft", "known_error": "In our tests on 27 semiconductors to which it gave under 1 eV, HSE06 missed the measured gap by 0.2 eV on average."}, "notes": ["The change that spin–orbit coupling makes to the gap is from HSE06 made self-consistent with it.", "Coordinates of k are in the reciprocal axes of the conventional cell."], "values": {"band_gap_eV": 0.36, "gap_type": "indirect", "valence_top_at": "zone-boundary point k = (0, 1, 0)", "conduction_bottom_at": "Γ", "least_direct_gap_eV": 0.46, "least_direct_gap_at": "zone-boundary point k = (0, 1, 0)", "band_gap_with_spin_orbit_eV": 0.32, "least_direct_gap_with_spin_orbit_eV": 0.41}, "structure": {"cell": {"a": 4.196, "b": 17.653, "c": 5.079}, "sites": [["Na", "4c", 0, 0.1717, 0.25], ["In", "4c", 0, 0.966, 0.25], ["Te", "4c", 0, 0.3512, 0.25]], "relaxed_in": "r²SCAN+rVV10", "starting_structure": "a calculated one from the Alexandria database"}, "ground_state": {"method": "r²SCAN+rVV10", "program": "dft", "energy_above_hull_meV_per_atom": 7, "band_gap_eV": 0.11, "band_gap_with_spin_orbit_eV": 0.08, "magnetic_order": "none"}, "notes_on_the_results": {"notes": ["The coupling changes the ground state's gap by at most a third, and on average narrows its direct gaps by under a third of the least one, so the bands are taken not to be inverted by it.", "The remaining notes are on the crystal's structure and ground state.", "The crystal's relaxation began in space group P2_1/m with 6 atoms in the primitive cell, and ended within 0.03 Å of the higher symmetry of space group Cmcm."]}, "run_times": {"this_property": ["HSE06 single point with band energies, 6 runs (6 atoms): from 10 s (40 k-points, bands at 5 k-points) to 24 s (84 k-points, bands at 4 k-points) on 16 vCPUs, summing to 1.8 min.", "HSE06+SOC single point with band energies, 2 runs (6 atoms, 60 k-points): 1.7 min (bands at 5 k-points) and 2.1 min (bands at 1 k-point) on 16 vCPUs (Intel Xeon).", "Together these used 90 vCPU-minutes."]}}